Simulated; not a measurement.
{"formula": "K4IO5", "space_group": "I4", "property": "effective masses", "method": {"name": "r²SCAN without spin–orbit coupling or phonons, as the bare bands' conductivity masses, averaged over each edge's carriers at 300 K", "program": "The DFT code and BoltzTraP2 26.3.1"}, "notes": ["A carrier's mass is the harmonic mean over directions.", "The distance to the next band is the least at one k-point, among the states within 0.1 eV of the edge.", "The masses are averaged over magnetic domains.", "The moments are held in their order, which a real crystal may have lost at 300 K. Another order, even of nearly the same energy, can halve or double a heavy mass.", "The remaining notes are on the crystal's structure and ground state.", "r²SCAN can choose the wrong magnetic order, or give one to a crystal that really has none."], "caution": "Some of these results are doubtful; see the notes after them.", "values": {"electron_mass_mₑ": 4.1, "electron_masses_by_direction_mₑ": {"in the ab plane": 5.8, "along c": 2.6}, "electron_density_of_states_mass_mₑ": 4.0, "effective_density_of_conduction_states_at_300_K_per_cm3": 2e+20, "distance_to_the_next_conduction_band_of_its_spin_eV": 3.13, "hole_mass_mₑ": 29, "hole_masses_by_direction_mₑ": {"in the ab plane": 38, "along c": 20}, "hole_density_of_states_mass_mₑ": 21, "effective_density_of_valence_states_at_300_K_per_cm3": 2.3e+21, "distance_to_the_next_valence_band_of_its_spin_eV": 0.75}, "structure": {"cell": {"a": 8.022, "c": 5.549}, "sites": [["K", "8c", 0.089, 0.2975, 0], ["I", "2a", 0, 0, 0.485], ["O", "2a", 0, 0, 0.1536], ["O", "8c", 0.0759, 0.2316, 0.5051]], "relaxed_in": "r²SCAN", "starting_structure": "a calculated one from the Alexandria database"}, "ground_state": {"method": "r²SCAN", "program": "dft", "energy_above_hull_meV_per_atom": 67, "magnetic_order": "antiferromagnetic", "kind_of_order_is_decided_in_this_method": false}, "notes_on_the_results": {"notes": ["The gap of these bands, 0.94 eV, is well under HSE06's, 1.78, so their edges may be other states than the real ones, or have other shapes.", "The magnetic cell is twice as large as the crystal's primitive cell. That folds the bands, so the next band can be the same one, brought from another wavevector.", "The remaining notes are on the crystal's structure and ground state.", "The magnetic order is undecided, since the lowest states are too close to rank with confidence.", "The gap depends on the order: in r²SCAN and on the same k-points, another state, with a net moment of 1.0 μB per formula unit, has a gap that is 0.29 eV narrower.", "Where a spin is spread over several atoms, as here, the gap in r²SCAN was typically about half of HSE06's in our tests."], "on_the_method": {"known_error": "We have no test on magnets or on bands as narrow as its electrons' and holes', whose masses depend strongly on the functional, and whose real carriers often hop as small polarons."}}, "run_times": {"this_property": ["r²SCAN single point with band energies, 5 runs (20 atoms, 128 k-points, spin-polarised): from 36 s (bands at 1 k-point) to 2.2 min (bands at 320 k-points) on 16 vCPUs, summing to 6.5 min.", "BoltzTraP2, band interpolation and Boltzmann transport (20 atoms, 4 bands, 148 irreducible k-points): 3 s on 4 vCPUs (AMD EPYC).", "Together these used 1.7 vCPU-hours."]}}